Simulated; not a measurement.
{"formula": "C2H6Te2", "space_group": "C2/c", "property": "band gap", "method": {"name": "HSE06, without phonons or spin–orbit coupling, but for the values that name the coupling", "program": "dft", "known_error": ""}, "notes": ["HSE06's band edges were sought on its k-mesh, at points where the ground state's bands lie at or near their edges, and where its own levels pointed to a narrower gap. So a place that symmetry doesn't fix is usually taken from those bands, and is only rough.", "The change that spin–orbit coupling makes to the gap is from HSE06 made self-consistent with it.", "Coordinates of k are in the reciprocal axes of the conventional cell."], "structure": {"cell": {"a": 12.349, "b": 8.473, "c": 5.535, "beta": 107.04}, "sites": [["C", "8f", 0.1326, 0.1471, 0.049], ["H", "8f", 0.0994, 0.1921, 0.8574], ["H", "8f", 0.089, 0.0404, 0.0776], ["H", "8f", 0.223, 0.123, 0.0915], ["Te", "8f", 0.116, 0.3262, 0.3136]], "relaxed_in": "r²SCAN+rVV10", "starting_structure": "a calculated one from the Open Quantum Materials Database"}, "values": {"band_gap_eV": 2.11, "gap_type": "direct", "valence_top_at": "near k = (0.58, 0.02, −0.56)", "conduction_bottom_at": "near k = (0.58, 0.02, −0.56)", "least_direct_gap_eV": 2.11, "band_gap_with_spin_orbit_eV": 2.1, "least_direct_gap_with_spin_orbit_eV": 2.1}, "ground_state": {"method": "r²SCAN+rVV10", "program": "dft", "energy_above_hull_meV_per_atom": 137, "band_gap_eV": 1.58, "band_gap_with_spin_orbit_eV": 1.58, "magnetic_order": "none"}, "run_times": {"this_property": ["HSE06 single point with band energies, 2 runs (20 atoms): 6 s (12 k-points, bands at 2 k-points) and 11 s (36 k-points, bands at 7 k-points) on 16 vCPUs (AMD EPYC).", "HSE06+SOC single point with band energies (20 atoms, 12 k-points, bands at 2 k-points): 30 s on 16 vCPUs (AMD EPYC).", "Together these used 13 vCPU-minutes."]}}